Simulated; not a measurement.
{"formula": "RbGdCl4", "space_group": "P2/c", "property": "Bader charges", "method": {"name": "r²SCAN+rVV10, with Bader's analysis of the density", "program": "our DFT code", "known_error": "In our tests on over 100 crystals, our DFT code's and VASP's mean charges of an element differed by 0.01 e in the median, and by about 0.3 e at most, in perchlorates, where our DFT code's match a calculation with all the electrons."}, "notes": ["A Bader charge is not an oxidation state: in a salt it's usually smaller, and in an alloy it also counts how the atoms share the space.", "Our own script averages the atoms' charges, and gives any maximum of the density on a bond between two like atoms of a non-metal or metalloid to those atoms.", "The remaining notes are on the crystal's structure and ground state.", "The gap of a halide in r²SCAN+rVV10 is typically 25 to 35% too narrow, by our tests.", "r²SCAN+rVV10 can choose the wrong magnetic order, or give one to a crystal that really has none."], "caution": "The crystal's structure or ground state is in some doubt; see the notes after the results.", "structure": {"cell": {"a": 7.359, "b": 7.266, "c": 7.193, "beta": 99.08}, "sites": [["Rb", "2e", 0, 0.2315, 0.25], ["Gd", "2f", 0.5, 0.6746, 0.25], ["Cl", "4g", 0.2689, 0.0797, 0.6094], ["Cl", "4g", 0.282, 0.4331, 0.0022]], "relaxed_in": "r²SCAN+rVV10", "starting_structure": "a calculated one, made by putting other elements into a structure from the Materials Project or the Crystallography Open Database and relaxing it with the learned potential PET-OMat"}, "values": {"mean_charges_e": {"Rb": 0.87, "Gd": 2.1, "Cl": -0.74}, "mean_basin_volumes_Å3": {"Rb": 27.2, "Gd": 16.9, "Cl": 34.8}}, "ground_state": {"method": "r²SCAN+rVV10", "program": "our DFT code", "energy_above_hull_meV_per_atom": 63, "magnetic_order": "antiferromagnetic", "kind_of_order_is_decided_in_this_method": false}, "notes_on_the_results": {"notes": ["The basins leave out 4% of the cell, where the density is under 0.001 electrons per bohr³.", "The remaining notes are on the crystal's structure and ground state.", "The crystal's relaxation moved far from the starting structure.", "Another structure of this formula, one built by analogy with a form of NaGdCl₄, in space group P-1, lies 46 meV per atom below the crystal.", "The magnetic order is undecided, since the lowest states are too close to rank with confidence."]}, "run_times": {"this_property": ["Our DFT code, r²SCAN+rVV10 single point with Bader charges (12 atoms, 96 k-points, spin-polarised): 59 s on 16 vCPUs (Intel Xeon)."]}}